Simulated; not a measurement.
{"formula": "C24H24MnN6O4", "space_group": "P-1", "property": "band gap", "method": {"name": "HSE06, without phonons or spin–orbit coupling", "program": "dft", "known_error": "In our tests on eight chalcogenides of divalent manganese, HSE06 missed the measured gap by 0.3 eV on average, and was about 1 eV too narrow in the one oxide."}, "notes": ["Whether the gap is direct is judged in the zone of the magnetic cell, which is twice as large as the crystal's primitive cell and folds its bands.", "Excitations within a partly filled d shell can absorb light far below this gap.", "The remaining notes are on the crystal's structure and ground state.", "r²SCAN+rVV10 can choose the wrong magnetic order, or give one to a crystal that really has none."], "caution": "The crystal's structure or ground state is in some doubt; see the notes after the results.", "structure": {"cell": {"a": 5.023, "b": 9.299, "c": 11.549, "alpha": 93.69, "beta": 93.23, "gamma": 104.06}, "sites": [["N", "2i", 0.1133, 0.0847, 0.8282], ["N", "2i", 0.1126, 0.197, 0.6688], ["N", "2i", 0.3138, 0.1232, 0.6601], ["H", "2i", -0.0664, 0.2035, 0.5036], ["H", "2i", 0.0197, 0.4335, 0.3357], ["H", "2i", 0.1142, 0.6637, 0.3909], ["H", "2i", 0.1715, 0.7814, 0.2047], ["H", "2i", 0.1441, 0.5927, 0.0986], ["H", "2i", 0.2137, 0.3432, 0.1341], ["H", "2i", 0.1954, 0.4985, 0.7612], ["H", "2i", 0.2812, 0.6864, 0.7333], ["H", "2i", 0.2986, 0.1986, 0.2912], ["H", "2i", 0.1864, 0.1242, 0.4221], ["H", "2i", 0.443, 0.989, 0.7835], ["H", "2i", 0.4709, 0.8506, 0.6077], ["Mn", "1a", 0, 0, 0], ["C", "2i", -0.0048, 0.1729, 0.7689], ["C", "2i", 0.0383, 0.2824, 0.5754], ["C", "2i", 0.1953, 0.5746, 0.6929], ["C", "2i", 0.2822, 0.3938, 0.5367], ["C", "2i", 0.3033, 0.5526, 0.0574], ["C", "2i", 0.3061, 0.057, 0.7583], ["C", "2i", 0.3394, 0.4128, 0.0761], ["C", "2i", 0.3548, 0.5377, 0.5934], ["C", "2i", 0.3538, 0.1993, 0.3843], ["C", "2i", 0.4203, 0.7906, 0.9582], ["C", "2i", 0.4261, 0.3542, 0.4439], ["C", "2i", 0.4633, 0.6411, 0.9814], ["O", "2i", 0.1943, 0.8166, 0.9824], ["O", "2i", 0.3884, 0.1204, 0.0868]], "relaxed_in": "r²SCAN+rVV10", "starting_structure": "a measured one from the Crystallography Open Database"}, "values": {"band_gap_eV": 3.45, "gap_type": "direct", "least_direct_gap_eV": 3.45}, "ground_state": {"method": "r²SCAN+rVV10", "program": "dft", "energy_above_hull_meV_per_atom": 184, "band_gap_eV": 1.84, "magnetic_order": "antiferromagnetic"}, "notes_on_the_results": {"notes": ["The remaining notes are on the crystal's structure and ground state.", "Its volume ends 6% smaller than in the measured structure from which it began."]}, "run_times": {"this_property": ["HSE06 single point with band energies (118 atoms, 6 k-points, bands at 6 k-points, spin-polarised): 1.8 min on 32 vCPUs (AMD EPYC)."]}}